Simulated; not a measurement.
{"formula": "Sc3CrO6", "space_group": "R-3", "property": "the optical frequencies, with the atoms that move in each", "method": {"name": "lattice dynamics at Γ, starting from the crystal as relaxed in r²SCAN+D3", "program": "our DFT code", "run_in": "r²SCAN+D3", "as_run": ["Our DFT code calculated the vibrations at Γ from displacements in r²SCAN+D3, for the relaxed crystal, in its magnetic order and averaged over that order's domains."], "in_general": "The harmonic frequencies at the zone centre of the primitive cell are calculated in the ground state's own method and magnetic order, for a metal or an insulator. They leave out the longitudinal shift, anharmonicity and the rest of the zone, so they can't show that a crystal is stable. Against 15 or more crystals' measurements, r²SCAN's and HSE06's highest frequency was typically 2 or 3% off, more if soft. Our DFT code gives the force constants, or VASP the forces on displaced atoms, from which our own scripts take them. The scripts impose the crystal's symmetry and the acoustic sum rule, and find the modes."}, "notes": ["Our DFT code calculated the vibrations at Γ from displacements in r²SCAN+D3, for the relaxed crystal, in its magnetic order and averaged over that order's domains."], "values": {"lowest_optical_vibration_at_Γ_in_cm⁻¹": 166, "highest_vibration_at_Γ_without_the_longitudinal_shift_in_cm⁻¹": 705}, "structure": {"cell": {"a": 8.748, "c": 10.179}, "sites": [["Sc", "18f", 0.0429, 0.2675, 0.2046], ["Cr", "3a", 0, 0, 0], ["Cr", "3b", 0, 0, 0.5], ["O", "18f", 0.0244, 0.2082, 0.4007], ["O", "18f", 0.0275, 0.1868, 0.8788]], "relaxed_in": "r²SCAN+D3", "starting_structure": "a calculated one from the Alexandria database"}, "notes_on_the_results": {"notes": ["Optical vibrations at Γ in cm⁻¹, each with the element that has the largest share of its kinetic energy: 166 (×2, 58% Sc), 175 (51% Sc), 217 (90% Sc), 224 (×2, 41% Cr), 238 (×2, 87% Sc), 247 (66% Sc), 256 (92% Sc), 276 (×2, 51% O), 290 (62% Cr), 319 (×2, 41% O), 320 (×2, 62% O), 330 (69% O), 336 (×2, 44% Sc), 337 (51% Sc), 355 (66% O), 365 (×2, 56% O), 376 (×2, 63% O), 387 (85% O), 394 (×2, 64% Sc), 407 (93% O), 407 (×2, 64% O), 408 (75% O), 427 (×2, 86% O), 428 (65% O), 437 (×2, 60% O), 440 (82% O), 453 (97% O), 477 (×2, 77% O), 479 (59% O), 519 (×2, 93% O), 537 (74% O), 543 (×2, 89% O), 576 (×2, 99% O), 605 (96% O), 640 (×2, 91% O), 644 (×2, 97% O), 670 (96% O), 705 (98% O). In a polar crystal these are the transverse frequencies.", "Each element's frequency in cm⁻¹, if one of its atoms moved in every primitive cell, all in step, with the other atoms held, as a root mean square over sites and directions: Sc 312, Cr 346 and O 470. The root mean square of all the frequencies at Γ, with the three acoustic ones as zero, is 417 cm⁻¹."]}, "run_times": {"this_calculation": ["Our DFT code, r²SCAN+D3 finite-difference Γ-point phonons with their ground state (40 atoms, 3×3×3 k-mesh, spin-polarised): 69 min on 16 vCPUs (AMD EPYC)."]}}